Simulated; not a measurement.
{"formula": "LiGeTaO5", "space_group": "C2/c", "property": "effective masses", "method": {"name": "r²SCAN without spin–orbit coupling or phonons, as the bare bands' conductivity masses, averaged over each edge's carriers at 300 K", "program": "The DFT code and BoltzTraP2 26.3.1", "known_error": "We have no test on bands as narrow as its holes', whose masses depend strongly on the functional, and whose real carriers often hop as small polarons, while in our tests the electrons' masses of 12 semiconductors were 8% off HSE06's."}, "notes": ["A carrier's mass is the harmonic mean over directions.", "The distance to the next band is the least at one k-point, among the states within 0.1 eV of the edge.", "Spin–orbit coupling on its heavy atoms can change the masses markedly.", "Coordinates of k are in the reciprocal axes of the conventional cell.", "The remaining notes are on the crystal's structure and ground state.", "In a wide-gap oxide of Ti, V, Nb, Ta, Mo or W, the gap in r²SCAN is typically 0 to 15% below the measured edge of absorption, by our tests."], "structure": {"cell": {"a": 7.599, "b": 8.104, "c": 7.492, "beta": 119.58}, "sites": [["Li", "4e", 0, 0.3078, 0.25], ["Ge", "4e", 0, 0.6388, 0.25], ["Ta", "4a", 0, 0, 0], ["O", "4e", 0, 0.0675, 0.25], ["O", "8f", -0.0013, 0.2381, 0.558], ["O", "8f", 0.1985, 0.4962, 0.3489]], "relaxed_in": "r²SCAN", "starting_structure": "a measured one from the Crystallography Open Database"}, "values": {"electron_mass_mₑ": 1.3, "electron_masses_by_direction_mₑ": {"at 4° from c": 0.65, "at 4° from the normal to the bc plane": 1.7, "along b": 4.1}, "electron_density_of_states_mass_mₑ": 2.3, "effective_density_of_conduction_states_at_300_K_per_cm3": 8.8e+19, "conduction_bottom_at": "zone-boundary point k = (0.5, 0.5, 0)", "distance_to_the_next_conduction_band_eV": 0.15, "hole_mass_mₑ": 3.5, "hole_masses_by_direction_mₑ": {"at 3° from the normal to the bc plane": 1.8, "at 3° from c": 4.7, "along b": 14}, "hole_density_of_states_mass_mₑ": 8.1, "effective_density_of_valence_states_at_300_K_per_cm3": 5.8e+20, "valence_top_at": "zone-boundary point k = (0.5, 0.5, 0)", "distance_to_the_next_valence_band_eV": 0.22}, "ground_state": {"method": "r²SCAN", "program": "dft", "energy_above_hull_meV_per_atom": 8, "magnetic_order": "none"}, "run_times": {"this_property": ["r²SCAN single point with band energies, 5 runs (16 atoms, 45 k-points): from 6 s (bands at 89 k-points) to 17 s (bands at 320 k-points) on 16 vCPUs (AMD EPYC), summing to 66 s.", "BoltzTraP2, band interpolation and Boltzmann transport (16 atoms, 6 bands, 606 irreducible k-points): 9 s on 4 vCPUs (AMD EPYC).", "Together these used 18 vCPU-minutes."]}}